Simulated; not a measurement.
{"property": "capture of carriers at a defect's level", "host": "wurtzite GaN", "formula": "GaN", "space_group": "P6_3mc", "defect": "Ca on a site of Ga next to Zn on a site of Ga", "symbol": "Ca_Ga–Zn_Ga", "level": "(-1/-2)", "series": ["Capture at the levels of Ca_Ga–Zn_Ga in wurtzite GaN", "Capture at the (-1/-2) level of Ca_Ga in wurtzite GaN, alone and with a neighbouring defect", "Capture at the (-1/-2) level of Zn_Ga in wurtzite GaN, alone and with a neighbouring defect"], "method": "Every value is calculated by DFT, and not measured, in our plane-wave PAW DFT code. Each is under its method's name: the screened hybrid HSE06; DD-r²SCAN, which is r²SCAN with a share of 1/ε∞ = 0.184 of unscreened exact exchange; the middle-range hybrid HISS; or plain r²SCAN, whose gap is too narrow. The cell has 156 sites, on r²SCAN's lattice, with one mean-value k-point and smooth cutoffs centred on 480 eV (HSE06 and HISS) and 510 eV (DD-r²SCAN and r²SCAN). Each charge's start came from a search of many sites, shapes and spins in r²SCAN and HSE06, on an earlier build. HSE06 relaxed those starts. To find two states that a downhill path joins, one charge's structure is then given the other charge and relaxed. Each method relaxed both states at those spins, and followed each along the line through the minima, with closed shells kept unpolarised. Lower electronic states were searched for at both minima's structures, and not at the other points. The points take a looser SCF tolerance than the default, which moved a test's energy by under 0.2 meV. Where the carrier leaves its orbital on the defect, the difference of the two curves is extended as a straight line. Levels have Kumagai and Oba's correction (Phys. Rev. B 89, 195205), and count from that method's own band edges. The ions beyond the cell are added, as a second vibration that a point charge displaces, to the relaxation energies, Huang–Rhys factors, light, barriers and cross-sections. Cross-sections follow Alkauskas, Yan and Van de Walle (Phys. Rev. B 90, 075202), on each method's anharmonic curves. All take HSE06's electron–phonon coupling with the bands within 26 meV of the edge, uncorrected for the cell's charge, and a point charge's Sommerfeld factor at HSE06's harmonic mean mass. That analysis is by our own code. There is no spin–orbit coupling, dispersion term, vibrational entropy or narrowing of the gap by vibrations.", "lab_check": {"result": "This kind missed most of the marks that were set before it was compared with measurements. Only its levels passed. The figures are HSE06's, mostly for Si, Ge and GaN, and no gate oxide or silicon nitride was checked.", "levels": "Passed in HSE06 and DD-r²SCAN, and missed in the other two. 55 of 57 were found, and missed by 0.13 eV on average (10% of the gap), and by up to 0.67. DD-r²SCAN's missed by 0.13, HISS's by 0.18 and r²SCAN's by 0.28. Differences within a host missed by 0.14 eV, which is 90% of their mean size, though those over 0.2 eV had the right sign in 93% of pairs. The only three in oxides (Ga₂O₃ and ZnO) were all about 0.4 eV too shallow (34 to 71% of their depth). HSE06's gaps of GaN and AlN are 8% too narrow, and the other hybrids' 5 to 16% too wide. Oxides' gaps may be further off.", "relaxation_energies": "Missed. 20 were too large by 0.17 eV on average (53% of the measured mean), as an offset and not a factor, and the other hybrids' were larger still. In GaN about 0.07 eV of that comes from how the measured ones are defined. Changes within a host were good to 28%, and those over 0.1 eV had the right sign in 96% of pairs. Ten phonon energies were 37% too low, largely as they leave out the ions beyond the cell.", "light": "Missed. All 16 energies were too low, by 0.45 eV on average (17%; DD-r²SCAN's missed by 12% and HISS's by 11%) and by up to 1.3 in ZnO, though changes over 0.2 eV within a host all had the right sign. Ten widths in GaN were within 11% on average, but their order was unreliable.", "cross_sections": "Missed badly. 30 of 44 got a value. The 16 that release under three times their relaxation energy were off by a median factor of 10, and by up to 10⁵. The other 14 were off by a median factor of about 6,000, and by up to 10¹⁰ or more, nearly all too low, as were all 7 at attractive centres.", "barriers": "Missed. The cross-sections' own had a value for only 11, which missed by 0.02 eV on average, or as much as their size. Of the 16 classical barriers on the curves, 8 were under 0.1 eV, and the rest were 0.12 to 2.3 eV. So a high barrier or a small cross-section here doesn't show that the real capture is slow."}, "known_error": "A random sample, of 69 levels of 25 defects, was repeated in HSE06 in a cell about twice as large, at one k-point. In gaps over 2 eV the levels moved by 0.3% of the gap on average, the relaxation energies by 1.5% of their mean and the barriers by 5% of theirs. In narrower gaps those were 1.3%, 7% and 27%, the last mostly in a few cases. Cross-sections typically moved under twofold, but at worst by over 10⁵ (in Ge). By the later, fuller set of those repeats, about one in nine distances between the minima, and one in seven Huang–Rhys factors, moved by 10% or more. Searching 26 crossings in all coordinates changed their barriers by about 20% of their mean, and lowered 5 by over 0.1 eV. In a small cell, VASP's HSE06 repeated 172 sums of the two relaxation energies to 0.3% of their mean in the wider gaps, and to 0.5% in the narrower. In one more it ended in another electronic state, and was 55% higher. A barrier that rests on an extended curve is rough. Searching 61 defects again, with three times the random moves, found a lower state at 7 of their 183 stable charges (4%).", "definitions": "Q is the mass-weighted distance along the straight line from the higher charge's minimum (x = 0) to the lower's (x = 1). A charge's relaxation energy is its energy at the other's structure above its own minimum. Its phonon energy is from the cell's curvature along Q about that minimum, and its Huang–Rhys factor counts the phonons in its relaxation. A barrier on the curves is the least classical energy at which the two states meet, with the carrier at its band's edge. Tunnelling or a crossing off the line can make a real activation energy far lower, and a repulsive centre's field adds to it. Marcus's is (released − λ)²/4λ, for the mean relaxation energy λ, where the two are within twofold. A capture is inverted if it releases more than the final charge's relaxation energy. Light's energies are vertical ones, between the level and that band's edge. They're given where they lie in the gap and both charges keep the carrier on the defect, and don't show that it glows. A width is at half height, for a Gaussian. It takes one vibration along the line for all those in the cell, and so is narrower than they would give wherever soft and stiff ones both take part. A cross-section is for direct capture by many phonons alone, into one final structure, and is the coefficient over √(3kT/m), with the density-of-states mass. It leaves out capture through excited or hydrogen-like states, other vibrations, Auger capture and light, so a real one can be far larger. The carrier is taken to be in its band, though many oxides trap holes by themselves. A host's atom between the sites, with an empty site beside it, has sometimes just swung aside by about 1 Å, with its bonds whole. A small v is a vacancy.", "notes_with_values_in_HSE06_unless_they_name_another_method": ["Some of these results are doubtful; see the notes after them."], "band_gap_eV": {"HSE06": 3.21, "DD-r²SCAN": 3.69, "HISS": 4.06, "r²SCAN": 2.36}, "level_above_valence_band_eV": {"HSE06": 1.37, "DD-r²SCAN": 1.67, "HISS": 1.77, "r²SCAN": 0.98}, "distance_between_the_minima_u½Å": {"HSE06": 1.83, "DD-r²SCAN": 1.87, "HISS": 1.94, "r²SCAN": 1.5}, "longest_move_of_an_atom_Å": {"HSE06": 0.15, "DD-r²SCAN": 0.15, "HISS": 0.14, "r²SCAN": 0.14}, "part_of_each_relaxation_energy_from_ions_beyond_the_cell_eV": 0.14, "states": [{"charge": -1, "net_spin_μB": 1, "structure_in_HSE06": "One Ca lies on a 4-fold site of Ga, with 4 N at 2.21 to 2.26 Å. One Zn lies on a 4-fold site of Ga, with 4 N at 2.00 to 2.03 Å. Those two atoms are 3.10 Å apart.", "relaxation_energy_eV": {"HSE06": 0.52, "DD-r²SCAN": 0.57, "HISS": 0.66, "r²SCAN": 0.36}, "phonon_energy_meV": {"HSE06": 32, "DD-r²SCAN": 32, "HISS": 34, "r²SCAN": 30}, "Huang_Rhys_factor": {"HSE06": 14.0, "DD-r²SCAN": 15.0, "HISS": 17.0, "r²SCAN": 8.7}}, {"charge": -2, "net_spin_μB": 0, "structure_in_HSE06": "One Ca lies on a 4-fold site of Ga, with 4 N at 2.18 to 2.26 Å. One Zn lies on a 4-fold site of Ga, with 4 N at 1.97 to 2.06 Å. Those two atoms are 3.12 Å apart.", "relaxation_energy_eV": {"HSE06": 0.59, "DD-r²SCAN": 0.62, "HISS": 0.7, "r²SCAN": 0.44}, "phonon_energy_meV": {"HSE06": 34, "DD-r²SCAN": 34, "HISS": 36, "r²SCAN": 33}, "Huang_Rhys_factor": {"HSE06": 15.0, "DD-r²SCAN": 16.0, "HISS": 17.0, "r²SCAN": 10.0}}], "electron_capture": {"reaction": "Ca_Ga–Zn_Ga(-1) + e⁻ → Ca_Ga–Zn_Ga(-2)", "centre": "repulsive", "energy_released_eV": {"HSE06": 1.84, "DD-r²SCAN": 2.02, "HISS": 2.29, "r²SCAN": 1.39}, "Marcus's_barrier_eV": {"HSE06": 0.74, "DD-r²SCAN": 0.85, "HISS": 0.96, "r²SCAN": 0.62}, "emitted_light_eV": {"HSE06": 1.25, "DD-r²SCAN": 1.4, "HISS": 1.59, "r²SCAN": 0.95}, "its_width_at_0_K_eV": {"HSE06": 0.4, "DD-r²SCAN": 0.4, "HISS": 0.42, "r²SCAN": 0.36}, "absorbed_light_that_frees_the_carrier_eV": {"HSE06": 2.36, "DD-r²SCAN": 2.58, "HISS": 2.95, "r²SCAN": 1.74}, "doubts_on_the_cross_section": "In HSE06 the capture releases over three times its relaxation energy, where one vibration gives far too little, and other routes usually take over. With the coupling at Ca_Ga–Zn_Ga(-1) instead, HSE06 gives under 1e-24 cm².", "direct_multiphonon_cross_section_at_300_K_cm²": {"HSE06": 1.6e-23, "DD-r²SCAN": 1.4e-24, "HISS": "under 1e-24", "r²SCAN": 6.7e-22}, "in_HSE06": {"coupling_eV_per_u½Å": 0.0061, "coupling_taken_at": "Ca_Ga–Zn_Ga(-2)", "Sommerfeld_factor_at_300_K": 0.034, "coefficient_at_300_K_cm³_per_s": 4.2e-16, "cross_section_cm²": {"150 K": "under 1e-24", "450 K": 2e-22}, "its_activation_energy_near_300_K_eV": 0.15}}, "hole_capture": {"reaction": "Ca_Ga–Zn_Ga(-2) + h⁺ → Ca_Ga–Zn_Ga(-1)", "centre": "attractive", "energy_released_eV": {"HSE06": 1.37, "DD-r²SCAN": 1.67, "HISS": 1.77, "r²SCAN": 0.98}, "barrier_rests_on_an_extended_curve_in": "HSE06, DD-r²SCAN, HISS and r²SCAN", "barrier_on_the_curves_eV": {"HSE06": "0.4 to 0.6, by where the extension begins", "DD-r²SCAN": "0.6 to 1.0, by where the extension begins"}, "Marcus's_barrier_eV": {"HSE06": 0.3, "DD-r²SCAN": 0.49, "HISS": 0.44, "r²SCAN": 0.21}, "emitted_light_eV": {"HSE06": 0.85, "DD-r²SCAN": 1.11, "HISS": 1.11, "r²SCAN": 0.62}, "its_width_at_0_K_eV": {"HSE06": 0.35, "DD-r²SCAN": 0.37, "HISS": 0.4, "r²SCAN": 0.31}, "absorbed_light_that_frees_the_carrier_eV": {"HSE06": 1.96, "DD-r²SCAN": 2.29, "HISS": 2.46, "r²SCAN": 1.41}, "doubts_on_the_cross_section": "An attractive centre often captures much faster through its hydrogen-like states.", "direct_multiphonon_cross_section_at_300_K_cm²": {"HISS": 8.9e-18, "r²SCAN": 1.3e-15}, "in_HSE06": {"coupling_eV_per_u½Å": 0.04, "coupling_taken_at": "Ca_Ga–Zn_Ga(-1)", "Sommerfeld_factor_at_300_K": 23.0}}, "agreement_between_methods": {"the_level_lies": {"in the gap's lower half": "HSE06, DD-r²SCAN, HISS and r²SCAN"}, "the_lower_barrier_on_the_curves_is": {"the hole's": "HISS and r²SCAN"}, "the_electron's_capture_is": {"inverted": "HSE06, DD-r²SCAN, HISS and r²SCAN"}, "the_hole's_capture_is": {"inverted": "HSE06, DD-r²SCAN, HISS and r²SCAN"}, "range_of_λ_among_the_hybrids_as_percent_of_its_mean": 20}, "atoms_in_HSE06": {"orbital_that_takes_the_carrier": "By Löwdin's projections at x = 0.5 and one k-point, which can make like atoms differ, it has 64% on N4 (mostly p), and 3% on the half of the atoms that is furthest from the defect.", "bonds_and_near_distances_that_change_most_Å_from_-1_to_-2": ["N4–Ga1 1.925 → 1.849", "Ga2–N4 1.925 → 1.848", "N3–Ca1 3.033 → 3.096", "N4–Zn1 2.031 → 1.969", "N3–Zn1 2.008 → 2.059", "N4–Ca1 2.230 → 2.180"], "columns": "atom | place at x = 0, in Å from the defect's middle | move to x = 1, in Å | moments at x = 0 and 1, in μB | Bader charges likewise", "nearest_atoms": ["Ca1 | -0.77 0.44 1.27 | -0.07 0.04 0.06 | 0.06 0.00 | 1.47 1.45", "Zn1 | 0.77 -0.44 -1.27 | 0.01 -0.01 0.10 | 0.03 0.00 | 1.12 1.11", "N1 | 2.42 0.53 -1.83 | 0.00 0.00 -0.01 | 0.02 0.00 | -1.67 -1.68", "N2 | 0.75 -2.36 -1.83 | 0.00 0.00 -0.01 | 0.02 0.00 | -1.67 -1.68", "N3 | -0.92 0.53 -1.76 | 0.00 0.00 -0.01 | 0.01 0.00 | -1.68 -1.68", "N4 | 1.10 -0.64 0.72 | -0.12 0.07 0.06 | 0.67 0.00 | -1.30 -1.73", "N5 | -2.66 -0.55 0.71 | -0.03 -0.02 -0.02 | 0.01 0.00 | -1.74 -1.75", "N6 | -0.84 2.58 0.71 | 0.00 0.04 -0.02 | 0.01 0.00 | -1.74 -1.75", "N7 | -0.84 0.48 3.53 | -0.01 0.01 0.06 | 0.00 0.00 | -1.74 -1.74", "Ga1 | 0.79 -2.39 1.46 | 0.01 0.09 -0.04 | 0.02 0.00 | 1.67 1.67", "Ga2 | 2.46 0.51 1.46 | -0.07 -0.06 -0.04 | 0.02 0.00 | 1.67 1.67"]}, "curves_in_HSE06": {"columns": "x | Q in u½Å | the cell's energy in eV above its own minimum, of Ca_Ga–Zn_Ga(-1) | of Ca_Ga–Zn_Ga(-2). Brackets mark a point that the curve leaves out, as one charge's electrons are changing their state there or before it, and a dash one that wasn't obtained.", "points": ["-2.58 | -4.72 | 2.586 | 5.089", "-1.87 | -3.44 | 1.392 | 3.404", "-1.22 | -2.24 | 0.598 | 2.097", "-0.60 | -1.09 | 0.142 | 1.109", "0.00 | 0.00 | 0.000 | 0.445", "0.25 | 0.46 | 0.025 | 0.252", "0.50 | 0.92 | 0.098 | 0.113", "0.75 | 1.37 | 0.218 | 0.028", "1.00 | 1.83 | 0.380 | 0.000", "1.56 | 2.85 | (0.842) | 0.143", "2.14 | 3.92 | (1.391) | 0.602", "2.73 | 5.01 | – | 1.399", "3.36 | 6.16 | – | 2.596"]}, "host_crystal": {"primitive_cell_Å": ["3.1839 0.0000 0.0000", "-1.5920 2.7574 0.0000", "0.0000 0.0000 5.1846"], "supercell_matrix": [[3, -1, 1], [-2, -3, 2], [1, -2, -2]], "nearest_image_Å": 12.6, "means_over_directions_in_r²SCAN": {"optical_permittivity": 5.43, "static_permittivity": 9.95, "mean_longitudinal_optical_phonon_meV": 91}, "masses_of_one_band_and_valley_in_HSE06": {"electron": {"density_of_states": 0.2, "harmonic_mean": 0.2}, "hole": {"density_of_states": 1.4, "harmonic_mean": 0.51}}}, "notes_on_the_results": {"notes_with_values_in_HSE06_unless_they_name_another_method": ["In the search for starts this pair at -2 lay above its separated parts at every Fermi level, so there it isn't bound, and would last only while they can't move.", "In HSE06 and DD-r²SCAN the range of the hole's barrier includes an extension from a point at which two orbitals seem to mix, which tends to be too high."]}, "run_times": ["HSE06 relaxation and search for lower electronic states in our DFT code, 3 runs (156 atoms): 20 to 23 s each on one H100.", "HSE06 in our DFT code: both charges' relaxations, the points of both curves, and the searches for lower electronic states (156 atoms): 220 s on one H100.", "HSE06 relaxation of the perfect supercell, and band edges in the primitive cell, in our DFT code (156 atoms): 19 s on one H200.", "HSE06 electron–phonon couplings with the band edges in our DFT code (156 atoms): 128 s on one H100.", "DD-r²SCAN in our DFT code: both charges' relaxations, the points of both curves, and the searches for lower electronic states (156 atoms): 204 s on one H100.", "DD-r²SCAN relaxation of the perfect supercell, and band edges in the primitive cell, in our DFT code (156 atoms): 17 s on one H200.", "HISS in our DFT code: both charges' relaxations, the points of both curves, and the searches for lower electronic states (156 atoms): 255 s on one H100.", "HISS relaxation of the perfect supercell, and band edges in the primitive cell, in our DFT code (156 atoms): 28 s on one H200.", "r²SCAN in our DFT code: both charges' relaxations, the points of both curves, and the searches for lower electronic states (156 atoms): 793 s on 32 vCPUs (AMD EPYC 9755).", "r²SCAN relaxation of the perfect supercell, and band edges in the primitive cell, in our DFT code (156 atoms): 12 s on one H200."]}